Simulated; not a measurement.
{"material": "amorphous Sc₂Si₂O₇ on 4H-SiC", "family": "amorphous insulators on GaN and silicon carbide", "design": {"channel": "4H-SiC", "host": "Si", "guest": "Sc", "share": 0.5, "nitrogen": 0}, "what": "one periodic stack of amorphous Sc₂Si₂O₇ and 4H-SiC(0001), with two interfaces", "formula": "Sc18C120H24O75Si138", "method": "Quenched from the melt with the learned potential PET-MAD, and partly relaxed in r²SCAN with the channel's inner planes held. The barriers use this stack's line-up, HSE06 edges for the channel, and dielectric-dependent PBE0 edges for the vibrating glass. The channel is two mirrored halves, whose backs are capped with hydrogen and face each other across a gap.", "check_against_measurements": {"summary": "Barriers for holes were compared with 18 photoemission values from three groups, mostly of simple oxides on GaN. A change of insulator within one group's values was 0.63 eV off, against 1.03 eV for predicting no change, but among the metal oxides alone it was hardly better than predicting no change. Barriers for electrons failed the same check (1.6 eV off, no better than no change), and oxynitrides, the interface's own dipole and the other properties are unchecked.", "properties": {"barrier for holes": {"bar": "missed, with an error in a change of 0.63 eV, where 0.5 was allowed and predicting no change gives 1.03", "least_change_taken_as_resolved": "0.65 eV"}}, "failed": {"barrier for electrons": "an error in a change of 1.63 eV, against a bar of 0.50 and 1.60 for predicting no change"}}, "known_limit": "Against 12 measured cases on GaN and SiC, ten of this method's conduction edges were within about 0.8 eV, as often high as low. MgO's was about 3 eV too low, and that of an oxide of Al and Ti 1.5 eV too high. So a change in the barrier for electrons between insulators was no better than predicting none.", "caveats": ["By our own rule, a cell is partly crystallised if its cations' strongest Bragg peak is over half a perfect crystal's. Glassy ones have 0.15 to 0.4 of it, and some lie between.", "The hybrid's gaps of these glasses can miss those of real films by about 2 eV either way. Silica's is 9.9 eV against a measured 8.9 (Afanas'ev and Stesmans, 2000), and MgO's barriers on GaN are 2.3 eV for holes and 0.1 for electrons, against a measured 1.2 and 2.8 (Supardan and colleagues, 2019)."], "against_photoemission": "This very pair wasn't compared. In the check's SiO₂ on 4H-SiC, the insulator's conduction edge over the channel's valence edge is 0.13 eV above one group's measured value, and the barrier for holes is 0.88 eV above one group's measured value. This design may miss by another amount.", "quench_ps": 13.8, "partly_crystallised": false, "strongest_bragg_peak_of_the_cations": 0.275, "barriers_ev": {"electrons": 1.056, "holes": 3.266}, "r2scan_gap_at_one_k_point_ev": 2.608, "largest_force_left_ev_angstrom": 0.112, "structure_from_learned_potential": {"lattice_angstrom": [[9.228, 5.328, 0.0], [-9.228, 5.328, 0.0], [0.0, 0.0, 45.993]], "sites_fractional": [["Si", 0.995, 0.497, 0.5975], ["Si", 0.166, 0.8329, 0.5948], ["Si", 0.999, 0.0033, 0.5955], ["Si", 0.1668, 0.3347, 0.5964], ["Si", 0.3295, 0.6664, 0.5959], ["Si", 0.3358, 0.1682, 0.5967], ["Si", 0.4986, 0.5045, 0.5936], ["Si", 0.6695, 0.8382, 0.5955], ["Si", 0.4919, 0.9951, 0.5978], ["Si", 0.6644, 0.3427, 0.5951], ["Si", 0.8339, 0.6709, 0.5943], ["Si", 0.8343, 0.1667, 0.5967], ["C", 0.1629, 0.6638, 0.5822], ["C", 0.3325, 0.0002, 0.5819], ["C", 0.1679, 0.1678, 0.5829], ["C", 0.332, 0.5029, 0.582], ["C", 0.4989, 0.8335, 0.5829], ["C", 0.4976, 0.3365, 0.581], ["C", 0.6672, 0.6708, 0.5812], ["C", 0.8331, 0.0027, 0.5809], ["C", 0.6631, 0.1682, 0.5857], ["C", 0.8335, 0.5031, 0.5816], ["C", 0.0007, 0.8362, 0.5826], ["C", 0.9982, 0.3329, 0.5827], ["Si", 0.1658, 0.6656, 0.5413], ["Si", 0.3335, 0.0001, 0.5412], ["Si", 0.1668, 0.1668, 0.5416], ["Si", 0.3329, 0.5007, 0.5409], ["Si", 0.4996, 0.8334, 0.5415], ["Si", 0.4994, 0.3336, 0.5406], ["Si", 0.6668, 0.6676, 0.5406], ["Si", 0.8335, 0.0008, 0.5407], ["Si", 0.6657, 0.1666, 0.5422], ["Si", 0.8336, 0.5005, 0.5409], ["Si", 0.0003, 0.834, 0.5411], ["Si", 0.9996, 0.333, 0.5416], ["C", 0.1667, 0.5, 0.5275], ["C", 0.3333, 0.8333, 0.5275], ["C", 0.1667, 1.0, 0.5275], ["C", 0.3333, 0.3333, 0.5275], ["C", 0.5, 0.6667, 0.5275], ["C", 0.5, 0.1667, 0.5275], ["C", 0.6667, 0.5, 0.5275], ["C", 0.8333, 0.8333, 0.5275], ["C", 0.6667, 1.0, 0.5275], ["C", 0.8333, 0.3333, 0.5275], ["C", 0.0, 0.6667, 0.5275], ["C", 0.0, 0.1667, 0.5275], ["Si", 0.1667, 0.5, 0.4863], ["Si", 0.3333, 0.8333, 0.4863], ["Si", 0.1667, 1.0, 0.4863], ["Si", 0.3333, 0.3333, 0.4863], ["Si", 0.5, 0.6667, 0.4863], ["Si", 0.5, 0.1667, 0.4863], ["Si", 0.6667, 0.5, 0.4863], ["Si", 0.8333, 0.8333, 0.4863], ["Si", 0.6667, 1.0, 0.4863], ["Si", 0.8333, 0.3333, 0.4863], ["Si", 0.0, 0.6667, 0.4863], ["Si", 0.0, 0.1667, 0.4863], ["C", 0.1667, 0.6667, 0.4726], ["C", 0.3333, 0.0, 0.4726], ["C", 0.1667, 0.1667, 0.4726], ["C", 0.3333, 0.5, 0.4726], ["C", 0.5, 0.8333, 0.4726], ["C", 0.5, 0.3333, 0.4726], ["C", 0.6667, 0.6667, 0.4726], ["C", 0.8333, 0.0, 0.4726], ["C", 0.6667, 0.1667, 0.4726], ["C", 0.8333, 0.5, 0.4726], ["C", 0.0, 0.8333, 0.4726], ["C", 0.0, 0.3333, 0.4726], ["Si", 0.1667, 0.6667, 0.4316], ["Si", 0.3333, 0.0, 0.4316], ["Si", 0.1667, 0.1667, 0.4316], ["Si", 0.3333, 0.5, 0.4316], ["Si", 0.5, 0.8333, 0.4316], ["Si", 0.5, 0.3333, 0.4316], ["Si", 0.6667, 0.6667, 0.4316], ["Si", 0.8333, 0.0, 0.4316], ["Si", 0.6667, 0.1667, 0.4316], ["Si", 0.8333, 0.5, 0.4316], ["Si", 0.0, 0.8333, 0.4316], ["Si", 0.0, 0.3333, 0.4316], ["C", 1.0, 0.5, 0.418], ["C", 0.1667, 0.8333, 0.418], ["C", 0.0, 0.0, 0.418], ["C", 0.1667, 0.3333, 0.418], ["C", 0.3333, 0.6667, 0.418], ["C", 0.3333, 0.1667, 0.418], ["C", 0.5, 0.5, 0.418], ["C", 0.6667, 0.8333, 0.418], ["C", 0.5, 1.0, 0.418], ["C", 0.6667, 0.3333, 0.418], ["C", 0.8333, 0.6667, 0.418], ["C", 0.8333, 0.1667, 0.418], ["Si", 1.0, 0.5, 0.3769], ["Si", 0.1667, 0.8333, 0.3769], ["Si", 0.0, 0.0, 0.3769], ["Si", 0.1667, 0.3333, 0.3769], ["Si", 0.3333, 0.6667, 0.3769], ["Si", 0.3333, 0.1667, 0.3769], ["Si", 0.5, 0.5, 0.3769], ["Si", 0.6667, 0.8333, 0.3769], ["Si", 0.5, 1.0, 0.3769], ["Si", 0.6667, 0.3333, 0.3769], ["Si", 0.8333, 0.6667, 0.3769], ["Si", 0.8333, 0.1667, 0.3769], ["C", 0.1667, 0.6667, 0.3631], ["C", 0.3333, 0.0, 0.3631], ["C", 0.1667, 0.1667, 0.3631], ["C", 0.3333, 0.5, 0.3631], ["C", 0.5, 0.8333, 0.3631], ["C", 0.5, 0.3333, 0.3631], ["C", 0.6667, 0.6667, 0.3631], ["C", 0.8333, 0.0, 0.3631], ["C", 0.6667, 0.1667, 0.3631], ["C", 0.8333, 0.5, 0.3631], ["C", 0.0, 0.8333, 0.3631], ["C", 0.0, 0.3333, 0.3631], ["H", 0.1667, 0.6667, 0.3399], ["H", 0.3333, 0.0, 0.3399], ["H", 0.1667, 0.1667, 0.3399], ["H", 0.3333, 0.5, 0.3399], ["H", 0.5, 0.8333, 0.3399], ["H", 0.5, 0.3333, 0.3399], ["H", 0.6667, 0.6667, 0.3399], ["H", 0.8333, 0.0, 0.3399], ["H", 0.6667, 0.1667, 0.3399], ["H", 0.8333, 0.5, 0.3399], ["H", 0.0, 0.8333, 0.3399], ["H", 0.0, 0.3333, 0.3399], ["Si", 0.997, 0.4995, 0.0019], ["Si", 0.168, 0.8314, 0.9994], ["Si", 0.0025, 0.002, 0.0016], ["Si", 0.1625, 0.3385, 0.9997], ["Si", 0.3386, 0.6719, 0.9988], ["Si", 0.3327, 0.1695, 0.9988], ["Si", 0.5017, 0.5002, 0.9974], ["Si", 0.6673, 0.8313, 0.9994], ["Si", 0.5002, 0.999, 0.0005], ["Si", 0.6632, 0.3295, 0.9981], ["Si", 0.8307, 0.6649, 0.0006], ["Si", 0.8302, 0.1618, 0.0009], ["C", 0.1681, 0.6659, 0.0135], ["C", 0.333, 0.0017, 0.0129], ["C", 0.1681, 0.1727, 0.0129], ["C", 0.3335, 0.5009, 0.0118], ["C", 0.5028, 0.8352, 0.0141], ["C", 0.4992, 0.3334, 0.0127], ["C", 0.665, 0.6653, 0.0136], ["C", 0.8334, 0.9977, 0.014], ["C", 0.666, 0.1661, 0.0136], ["C", 0.8292, 0.4976, 0.0134], ["C", 0.0004, 0.8325, 0.0137], ["C", 0.9966, 0.3314, 0.0143], ["Si", 0.1675, 0.667, 0.0545], ["Si", 0.3334, 0.0006, 0.0543], ["Si", 0.1676, 0.1685, 0.0546], ["Si", 0.3336, 0.5001, 0.0539], ["Si", 0.5005, 0.8336, 0.0547], ["Si", 0.5, 0.3335, 0.054], ["Si", 0.666, 0.6662, 0.0544], ["Si", 0.8328, 0.9991, 0.0549], ["Si", 0.6664, 0.1667, 0.0546], ["Si", 0.8318, 0.4993, 0.0546], ["Si", 0.9999, 0.8329, 0.0547], ["Si", 0.9996, 0.3328, 0.0551], ["C", 0.1667, 0.5, 0.0683], ["C", 0.3333, 0.8333, 0.0683], ["C", 0.1667, 1.0, 0.0683], ["C", 0.3333, 0.3333, 0.0683], ["C", 0.5, 0.6667, 0.0683], ["C", 0.5, 0.1667, 0.0683], ["C", 0.6667, 0.5, 0.0683], ["C", 0.8333, 0.8333, 0.0683], ["C", 0.6667, 1.0, 0.0683], ["C", 0.8333, 0.3333, 0.0683], ["C", 0.0, 0.6667, 0.0683], ["C", 0.0, 0.1667, 0.0683], ["Si", 0.1667, 0.5, 0.1095], ["Si", 0.3333, 0.8333, 0.1095], ["Si", 0.1667, 1.0, 0.1095], ["Si", 0.3333, 0.3333, 0.1095], ["Si", 0.5, 0.6667, 0.1095], ["Si", 0.5, 0.1667, 0.1095], ["Si", 0.6667, 0.5, 0.1095], ["Si", 0.8333, 0.8333, 0.1095], ["Si", 0.6667, 1.0, 0.1095], ["Si", 0.8333, 0.3333, 0.1095], ["Si", 0.0, 0.6667, 0.1095], ["Si", 0.0, 0.1667, 0.1095], ["C", 0.1667, 0.6667, 0.1232], ["C", 0.3333, 0.0, 0.1232], ["C", 0.1667, 0.1667, 0.1232], ["C", 0.3333, 0.5, 0.1232], ["C", 0.5, 0.8333, 0.1232], ["C", 0.5, 0.3333, 0.1232], ["C", 0.6667, 0.6667, 0.1232], ["C", 0.8333, 0.0, 0.1232], ["C", 0.6667, 0.1667, 0.1232], ["C", 0.8333, 0.5, 0.1232], ["C", 0.0, 0.8333, 0.1232], ["C", 0.0, 0.3333, 0.1232], ["Si", 0.1667, 0.6667, 0.1642], ["Si", 0.3333, 0.0, 0.1642], ["Si", 0.1667, 0.1667, 0.1642], ["Si", 0.3333, 0.5, 0.1642], ["Si", 0.5, 0.8333, 0.1642], ["Si", 0.5, 0.3333, 0.1642], ["Si", 0.6667, 0.6667, 0.1642], ["Si", 0.8333, 0.0, 0.1642], ["Si", 0.6667, 0.1667, 0.1642], ["Si", 0.8333, 0.5, 0.1642], ["Si", 0.0, 0.8333, 0.1642], ["Si", 0.0, 0.3333, 0.1642], ["C", 1.0, 0.5, 0.1778], ["C", 0.1667, 0.8333, 0.1778], ["C", 0.0, 0.0, 0.1778], ["C", 0.1667, 0.3333, 0.1778], ["C", 0.3333, 0.6667, 0.1778], ["C", 0.3333, 0.1667, 0.1778], ["C", 0.5, 0.5, 0.1778], ["C", 0.6667, 0.8333, 0.1778], ["C", 0.5, 1.0, 0.1778], ["C", 0.6667, 0.3333, 0.1778], ["C", 0.8333, 0.6667, 0.1778], ["C", 0.8333, 0.1667, 0.1778], ["Si", 1.0, 0.5, 0.219], ["Si", 0.1667, 0.8333, 0.219], ["Si", 0.0, 0.0, 0.219], ["Si", 0.1667, 0.3333, 0.219], ["Si", 0.3333, 0.6667, 0.219], ["Si", 0.3333, 0.1667, 0.219], ["Si", 0.5, 0.5, 0.219], ["Si", 0.6667, 0.8333, 0.219], ["Si", 0.5, 1.0, 0.219], ["Si", 0.6667, 0.3333, 0.219], ["Si", 0.8333, 0.6667, 0.219], ["Si", 0.8333, 0.1667, 0.219], ["C", 0.1667, 0.6667, 0.2327], ["C", 0.3333, 0.0, 0.2327], ["C", 0.1667, 0.1667, 0.2327], ["C", 0.3333, 0.5, 0.2327], ["C", 0.5, 0.8333, 0.2327], ["C", 0.5, 0.3333, 0.2327], ["C", 0.6667, 0.6667, 0.2327], ["C", 0.8333, 0.0, 0.2327], ["C", 0.6667, 0.1667, 0.2327], ["C", 0.8333, 0.5, 0.2327], ["C", 0.0, 0.8333, 0.2327], ["C", 0.0, 0.3333, 0.2327], ["H", 0.1667, 0.6667, 0.256], ["H", 0.3333, 0.0, 0.256], ["H", 0.1667, 0.1667, 0.256], ["H", 0.3333, 0.5, 0.256], ["H", 0.5, 0.8333, 0.256], ["H", 0.5, 0.3333, 0.256], ["H", 0.6667, 0.6667, 0.256], ["H", 0.8333, 0.0, 0.256], ["H", 0.6667, 0.1667, 0.256], ["H", 0.8333, 0.5, 0.256], ["H", 0.0, 0.8333, 0.256], ["H", 0.0, 0.3333, 0.256], ["O", 0.3963, 0.2646, 0.8319], ["O", 0.6131, 0.5519, 0.8298], ["Sc", 0.9014, 0.3945, 0.6715], ["Sc", 0.4947, 0.2529, 0.6648], ["O", 0.5492, 0.3772, 0.7868], ["Sc", 0.8669, 0.4647, 0.7389], ["O", 0.1376, 0.3434, 0.962], ["Si", 0.5566, 0.3827, 0.8214], ["O", 0.9443, 0.5772, 0.838], ["O", 0.2045, 0.3181, 0.9039], ["O", 0.2066, 0.6596, 0.791], ["Si", 0.055, 0.3389, 0.719], ["O", 0.0881, 0.9482, 0.7083], ["O", 0.8374, 0.1454, 0.6325], ["O", 0.3588, 0.7209, 0.7407], ["O", 0.9305, 0.3107, 0.9219], ["O", 0.9776, 0.9997, 0.6308], ["O", 0.361, 0.1728, 0.6312], ["O", 0.5008, 0.9975, 0.9642], ["Si", 0.8537, 0.42, 0.8208], ["O", 0.7014, 0.5102, 0.7386], ["O", 0.6883, 0.0222, 0.9157], ["O", 0.8203, 0.777, 0.8579], ["O", 0.9744, 0.4817, 0.6323], ["O", 0.855, 0.0701, 0.8601], ["Sc", 0.2694, 0.1754, 0.7115], ["O", 0.5772, 0.7659, 0.8497], ["Sc", 0.8715, 0.6446, 0.8801], ["Sc", 0.0468, 0.694, 0.7993], ["Si", 0.8394, 0.1381, 0.9309], ["O", 0.5871, 0.7223, 0.9056], ["O", 0.0536, 0.8989, 0.8032], ["O", 0.8155, 0.666, 0.6303], ["Sc", 0.8025, 0.9191, 0.8915], ["O", 0.8871, 0.4841, 0.7871], ["O", 0.4283, 0.3329, 0.7371], ["O", 0.6408, 0.2542, 0.7471], ["Si", 0.8366, 0.9989, 0.6459], ["Si", 0.9265, 0.9381, 0.7936], ["O", 0.8324, 0.668, 0.9648], ["O", 0.4161, 0.1201, 0.699], ["O", 0.3292, 0.1722, 0.9622], ["Si", 0.1967, 0.6419, 0.8941], ["O", 0.3724, 0.741, 0.8893], ["Sc", 0.1013, 0.7655, 0.7039], ["Sc", 0.0079, 0.842, 0.9454], ["O", 0.6862, 0.2536, 0.6768], ["O", 0.5169, 0.5223, 0.6297], ["Sc", 0.1554, 0.1725, 0.9349], ["Si", 0.2105, 0.3981, 0.8745], ["Sc", 0.6062, 0.126, 0.7109], ["Si", 0.2352, 0.9486, 0.8928], ["Si", 0.9553, 0.1864, 0.8371], ["O", 0.1344, 0.7558, 0.8921], ["Si", 0.5752, 0.3594, 0.7536], ["Si", 0.3101, 0.8174, 0.6464], ["Sc", 0.1973, 0.1093, 0.832], ["O", 0.5617, 0.9257, 0.7089], ["Si", 0.4938, 0.759, 0.7175], ["O", 0.1765, 0.825, 0.6302], ["Sc", 0.6738, 0.6061, 0.9328], ["O", 0.3612, 0.693, 0.9641], ["O", 0.6449, 0.5046, 0.6766], ["O", 0.0849, 0.204, 0.7216], ["O", 0.9167, 0.9592, 0.7601], ["O", 0.8675, 0.7802, 0.9116], ["O", 0.1499, 0.9979, 0.9151], ["O", 0.2077, 0.9857, 0.8603], ["O", 0.9889, 0.4857, 0.9666], ["O", 0.6462, 0.3083, 0.9628], ["O", 0.9374, 0.5613, 0.698], ["Sc", 0.2902, 0.4695, 0.6639], ["O", 0.1275, 0.4597, 0.7455], ["O", 0.6597, 0.3824, 0.6302], ["O", 0.7645, 0.8192, 0.8053], ["O", 0.1378, 0.5044, 0.8718], ["O", 0.8435, 0.9974, 0.6801], ["O", 0.6666, 0.8289, 0.9637], ["O", 0.02, 0.0117, 0.9662], ["O", 0.3968, 0.0181, 0.905], ["O", 0.8833, 0.2931, 0.7195], ["O", 0.1648, 0.565, 0.925], ["O", 0.2673, 0.7941, 0.6798], ["O", 0.1046, 0.4119, 0.6867], ["O", 0.7092, 0.5046, 0.9005], ["Sc", 0.9263, 0.9837, 0.718], ["Si", 0.6923, 0.7253, 0.8342], ["O", 0.6917, 0.8593, 0.6311], ["O", 0.163, 0.826, 0.9643], ["O", 0.3218, 0.6757, 0.6325], ["O", 0.8268, 0.1493, 0.9656], ["O", 0.6154, 0.7228, 0.7298], ["Si", 0.6676, 0.5339, 0.643], ["Sc", 0.4864, 0.1482, 0.941], ["Sc", 0.5183, 0.8374, 0.9395], ["O", 0.3817, 0.5124, 0.8682], ["O", 0.5154, 0.5041, 0.9623], ["O", 0.182, 0.3506, 0.6308], ["O", 0.9924, 0.0984, 0.8112], ["O", 0.6843, 0.3466, 0.8305], ["Sc", 0.5428, 0.5291, 0.7112], ["O", 0.9084, 0.3016, 0.8258], ["O", 0.1307, 0.2757, 0.8482], ["O", 0.085, 0.6818, 0.7462], ["Si", 0.4786, 0.6798, 0.8777], ["Si", 0.2049, 0.6306, 0.7564], ["Si", 0.0571, 0.4244, 0.9437], ["O", 0.4265, 0.6272, 0.6926], ["O", 0.9432, 0.0767, 0.9193], ["O", 0.4593, 0.9601, 0.6334], ["O", 0.356, 0.3362, 0.6824]]}, "structure_after_r2scan": {"lattice_angstrom": [[9.228, 5.328, 0.0], [-9.228, 5.328, 0.0], [0.0, 0.0, 45.993]], "sites_fractional": [["Si", 0.9959, 0.4969, 0.5972], ["Si", 0.1663, 0.8324, 0.595], ["Si", 0.9997, 0.0027, 0.5956], ["Si", 0.1673, 0.334, 0.5964], ["Si", 0.3303, 0.6665, 0.5956], ["Si", 0.3361, 0.1674, 0.5967], ["Si", 0.4994, 0.5039, 0.5938], ["Si", 0.6698, 0.8381, 0.5956], ["Si", 0.4927, 0.995, 0.5977], ["Si", 0.6652, 0.3416, 0.5949], ["Si", 0.8341, 0.6704, 0.5943], ["Si", 0.8353, 0.1666, 0.5969], ["C", 0.1635, 0.664, 0.5822], ["C", 0.3326, 0.9998, 0.582], ["C", 0.1682, 0.1672, 0.583], ["C", 0.3328, 0.5025, 0.5822], ["C", 0.4997, 0.8335, 0.583], ["C", 0.4982, 0.3359, 0.5813], ["C", 0.6673, 0.6706, 0.5814], ["C", 0.8337, 0.0026, 0.5811], ["C", 0.6641, 0.1679, 0.5859], ["C", 0.8341, 0.5028, 0.5817], ["C", 0.0011, 0.8358, 0.5827], ["C", 0.999, 0.3327, 0.5828], ["Si", 0.1658, 0.6655, 0.5412], ["Si", 0.3334, 1.0, 0.5413], ["Si", 0.1669, 0.1666, 0.5416], ["Si", 0.3331, 0.5006, 0.541], ["Si", 0.4998, 0.8333, 0.5415], ["Si", 0.4993, 0.3335, 0.5407], ["Si", 0.6667, 0.6676, 0.5407], ["Si", 0.8336, 0.0008, 0.5408], ["Si", 0.6658, 0.1665, 0.5421], ["Si", 0.8338, 0.5005, 0.5409], ["Si", 0.0004, 0.8338, 0.5411], ["Si", 0.9997, 0.3328, 0.5416], ["C", 0.1667, 0.5, 0.5275], ["C", 0.3333, 0.8333, 0.5275], ["C", 0.1667, 1.0, 0.5275], ["C", 0.3333, 0.3333, 0.5275], ["C", 0.5, 0.6667, 0.5275], ["C", 0.5, 0.1667, 0.5275], ["C", 0.6667, 0.5, 0.5275], ["C", 0.8333, 0.8333, 0.5275], ["C", 0.6667, 1.0, 0.5275], ["C", 0.8333, 0.3333, 0.5275], ["C", 0.0, 0.6667, 0.5275], ["C", 0.0, 0.1667, 0.5275], ["Si", 0.1667, 0.5, 0.4863], ["Si", 0.3333, 0.8333, 0.4863], ["Si", 0.1667, 1.0, 0.4863], ["Si", 0.3333, 0.3333, 0.4863], ["Si", 0.5, 0.6667, 0.4863], ["Si", 0.5, 0.1667, 0.4863], ["Si", 0.6667, 0.5, 0.4863], ["Si", 0.8333, 0.8333, 0.4863], ["Si", 0.6667, 1.0, 0.4863], ["Si", 0.8333, 0.3333, 0.4863], ["Si", 0.0, 0.6667, 0.4863], ["Si", 0.0, 0.1667, 0.4863], ["C", 0.1667, 0.6667, 0.4726], ["C", 0.3333, 0.0, 0.4726], ["C", 0.1667, 0.1667, 0.4726], ["C", 0.3333, 0.5, 0.4726], ["C", 0.5, 0.8333, 0.4726], ["C", 0.5, 0.3333, 0.4726], ["C", 0.6667, 0.6667, 0.4726], ["C", 0.8333, 0.0, 0.4726], ["C", 0.6667, 0.1667, 0.4726], ["C", 0.8333, 0.5, 0.4726], ["C", 0.0, 0.8333, 0.4726], ["C", 0.0, 0.3333, 0.4726], ["Si", 0.1667, 0.6667, 0.4316], ["Si", 0.3333, 0.0, 0.4316], ["Si", 0.1667, 0.1667, 0.4316], ["Si", 0.3333, 0.5, 0.4316], ["Si", 0.5, 0.8333, 0.4316], ["Si", 0.5, 0.3333, 0.4316], ["Si", 0.6667, 0.6667, 0.4316], ["Si", 0.8333, 0.0, 0.4316], ["Si", 0.6667, 0.1667, 0.4316], ["Si", 0.8333, 0.5, 0.4316], ["Si", 0.0, 0.8333, 0.4316], ["Si", 0.0, 0.3333, 0.4316], ["C", 1.0, 0.5, 0.418], ["C", 0.1667, 0.8333, 0.418], ["C", 0.0, 0.0, 0.418], ["C", 0.1667, 0.3333, 0.418], ["C", 0.3333, 0.6667, 0.418], ["C", 0.3333, 0.1667, 0.418], ["C", 0.5, 0.5, 0.418], ["C", 0.6667, 0.8333, 0.418], ["C", 0.5, 1.0, 0.418], ["C", 0.6667, 0.3333, 0.418], ["C", 0.8333, 0.6667, 0.418], ["C", 0.8333, 0.1667, 0.418], ["Si", 1.0, 0.5, 0.3769], ["Si", 0.1667, 0.8333, 0.3769], ["Si", 0.0, 0.0, 0.3769], ["Si", 0.1667, 0.3333, 0.3769], ["Si", 0.3333, 0.6667, 0.3769], ["Si", 0.3333, 0.1667, 0.3769], ["Si", 0.5, 0.5, 0.3769], ["Si", 0.6667, 0.8333, 0.3769], ["Si", 0.5, 1.0, 0.3769], ["Si", 0.6667, 0.3333, 0.3769], ["Si", 0.8333, 0.6667, 0.3769], ["Si", 0.8333, 0.1667, 0.3769], ["C", 0.1667, 0.6667, 0.3631], ["C", 0.3333, 0.0, 0.3631], ["C", 0.1667, 0.1667, 0.3631], ["C", 0.3333, 0.5, 0.3631], ["C", 0.5, 0.8333, 0.3631], ["C", 0.5, 0.3333, 0.3631], ["C", 0.6667, 0.6667, 0.3631], ["C", 0.8333, 0.0, 0.3631], ["C", 0.6667, 0.1667, 0.3631], ["C", 0.8333, 0.5, 0.3631], ["C", 0.0, 0.8333, 0.3631], ["C", 0.0, 0.3333, 0.3631], ["H", 0.1667, 0.6667, 0.3399], ["H", 0.3333, 0.0, 0.3399], ["H", 0.1667, 0.1667, 0.3399], ["H", 0.3333, 0.5, 0.3399], ["H", 0.5, 0.8333, 0.3399], ["H", 0.5, 0.3333, 0.3399], ["H", 0.6667, 0.6667, 0.3399], ["H", 0.8333, 0.0, 0.3399], ["H", 0.6667, 0.1667, 0.3399], ["H", 0.8333, 0.5, 0.3399], ["H", 0.0, 0.8333, 0.3399], ["H", 0.0, 0.3333, 0.3399], ["Si", 0.9975, 0.4977, 0.0018], ["Si", 0.1677, 0.8292, 0.9998], ["Si", 0.0023, 0.9998, 0.0018], ["Si", 0.1627, 0.3363, 0.0], ["Si", 0.338, 0.6697, 0.9991], ["Si", 0.3334, 0.1674, 0.9991], ["Si", 0.5016, 0.4986, 0.9978], ["Si", 0.6674, 0.8301, 0.9997], ["Si", 0.5003, 0.9973, 0.0008], ["Si", 0.6633, 0.3279, 0.9985], ["Si", 0.8306, 0.6633, 0.001], ["Si", 0.8306, 0.1606, 0.0011], ["C", 0.1678, 0.664, 0.0137], ["C", 0.3332, 0.9999, 0.013], ["C", 0.1683, 0.1708, 0.013], ["C", 0.3335, 0.4993, 0.012], ["C", 0.5025, 0.8335, 0.0142], ["C", 0.4994, 0.332, 0.0129], ["C", 0.665, 0.664, 0.0137], ["C", 0.8338, 0.9967, 0.014], ["C", 0.6664, 0.1646, 0.0137], ["C", 0.83, 0.4962, 0.0133], ["C", 0.0002, 0.8309, 0.014], ["C", 0.9968, 0.3301, 0.0143], ["Si", 0.1673, 0.6664, 0.0546], ["Si", 0.3334, 0.0002, 0.0544], ["Si", 0.1677, 0.1683, 0.0546], ["Si", 0.3335, 0.4998, 0.0539], ["Si", 0.5005, 0.8333, 0.0548], ["Si", 0.4999, 0.3332, 0.0541], ["Si", 0.6659, 0.666, 0.0545], ["Si", 0.8328, 0.9988, 0.0549], ["Si", 0.6664, 0.1664, 0.0547], ["Si", 0.8319, 0.4989, 0.0546], ["Si", 0.9998, 0.8325, 0.0548], ["Si", 0.9995, 0.3326, 0.0551], ["C", 0.1667, 0.5, 0.0683], ["C", 0.3333, 0.8333, 0.0683], ["C", 0.1667, 1.0, 0.0683], ["C", 0.3333, 0.3333, 0.0683], ["C", 0.5, 0.6667, 0.0683], ["C", 0.5, 0.1667, 0.0683], ["C", 0.6667, 0.5, 0.0683], ["C", 0.8333, 0.8333, 0.0683], ["C", 0.6667, 1.0, 0.0683], ["C", 0.8333, 0.3333, 0.0683], ["C", 0.0, 0.6667, 0.0683], ["C", 0.0, 0.1667, 0.0683], ["Si", 0.1667, 0.5, 0.1095], ["Si", 0.3333, 0.8333, 0.1095], ["Si", 0.1667, 1.0, 0.1095], ["Si", 0.3333, 0.3333, 0.1095], ["Si", 0.5, 0.6667, 0.1095], ["Si", 0.5, 0.1667, 0.1095], ["Si", 0.6667, 0.5, 0.1095], ["Si", 0.8333, 0.8333, 0.1095], ["Si", 0.6667, 1.0, 0.1095], ["Si", 0.8333, 0.3333, 0.1095], ["Si", 0.0, 0.6667, 0.1095], ["Si", 0.0, 0.1667, 0.1095], ["C", 0.1667, 0.6667, 0.1232], ["C", 0.3333, 0.0, 0.1232], ["C", 0.1667, 0.1667, 0.1232], ["C", 0.3333, 0.5, 0.1232], ["C", 0.5, 0.8333, 0.1232], ["C", 0.5, 0.3333, 0.1232], ["C", 0.6667, 0.6667, 0.1232], ["C", 0.8333, 0.0, 0.1232], ["C", 0.6667, 0.1667, 0.1232], ["C", 0.8333, 0.5, 0.1232], ["C", 0.0, 0.8333, 0.1232], ["C", 0.0, 0.3333, 0.1232], ["Si", 0.1667, 0.6667, 0.1642], ["Si", 0.3333, 0.0, 0.1642], ["Si", 0.1667, 0.1667, 0.1642], ["Si", 0.3333, 0.5, 0.1642], ["Si", 0.5, 0.8333, 0.1642], ["Si", 0.5, 0.3333, 0.1642], ["Si", 0.6667, 0.6667, 0.1642], ["Si", 0.8333, 0.0, 0.1642], ["Si", 0.6667, 0.1667, 0.1642], ["Si", 0.8333, 0.5, 0.1642], ["Si", 0.0, 0.8333, 0.1642], ["Si", 0.0, 0.3333, 0.1642], ["C", 1.0, 0.5, 0.1778], ["C", 0.1667, 0.8333, 0.1778], ["C", 0.0, 0.0, 0.1778], ["C", 0.1667, 0.3333, 0.1778], ["C", 0.3333, 0.6667, 0.1778], ["C", 0.3333, 0.1667, 0.1778], ["C", 0.5, 0.5, 0.1778], ["C", 0.6667, 0.8333, 0.1778], ["C", 0.5, 1.0, 0.1778], ["C", 0.6667, 0.3333, 0.1778], ["C", 0.8333, 0.6667, 0.1778], ["C", 0.8333, 0.1667, 0.1778], ["Si", 1.0, 0.5, 0.219], ["Si", 0.1667, 0.8333, 0.219], ["Si", 0.0, 0.0, 0.219], ["Si", 0.1667, 0.3333, 0.219], ["Si", 0.3333, 0.6667, 0.219], ["Si", 0.3333, 0.1667, 0.219], ["Si", 0.5, 0.5, 0.219], ["Si", 0.6667, 0.8333, 0.219], ["Si", 0.5, 1.0, 0.219], ["Si", 0.6667, 0.3333, 0.219], ["Si", 0.8333, 0.6667, 0.219], ["Si", 0.8333, 0.1667, 0.219], ["C", 0.1667, 0.6667, 0.2327], ["C", 0.3333, 0.0, 0.2327], ["C", 0.1667, 0.1667, 0.2327], ["C", 0.3333, 0.5, 0.2327], ["C", 0.5, 0.8333, 0.2327], ["C", 0.5, 0.3333, 0.2327], ["C", 0.6667, 0.6667, 0.2327], ["C", 0.8333, 0.0, 0.2327], ["C", 0.6667, 0.1667, 0.2327], ["C", 0.8333, 0.5, 0.2327], ["C", 0.0, 0.8333, 0.2327], ["C", 0.0, 0.3333, 0.2327], ["H", 0.1667, 0.6667, 0.256], ["H", 0.3333, 0.0, 0.256], ["H", 0.1667, 0.1667, 0.256], ["H", 0.3333, 0.5, 0.256], ["H", 0.5, 0.8333, 0.256], ["H", 0.5, 0.3333, 0.256], ["H", 0.6667, 0.6667, 0.256], ["H", 0.8333, 0.0, 0.256], ["H", 0.6667, 0.1667, 0.256], ["H", 0.8333, 0.5, 0.256], ["H", 0.0, 0.8333, 0.256], ["H", 0.0, 0.3333, 0.256], ["O", 0.4019, 0.2558, 0.8323], ["O", 0.623, 0.5413, 0.8311], ["Sc", 0.9061, 0.39, 0.6705], ["Sc", 0.4981, 0.2496, 0.664], ["O", 0.5529, 0.3714, 0.7869], ["Sc", 0.8699, 0.4594, 0.7382], ["O", 0.1387, 0.3388, 0.9623], ["Si", 0.5621, 0.3725, 0.8215], ["O", 0.9461, 0.5649, 0.8375], ["O", 0.2066, 0.3083, 0.9041], ["O", 0.2079, 0.6485, 0.7909], ["Si", 0.057, 0.333, 0.7186], ["O", 0.0944, 0.9449, 0.7092], ["O", 0.8408, 0.1466, 0.6329], ["O", 0.3597, 0.7153, 0.7406], ["O", 0.9335, 0.3036, 0.922], ["O", 0.9791, 0.9987, 0.631], ["O", 0.3611, 0.1717, 0.6313], ["O", 0.501, 0.9949, 0.9645], ["Si", 0.8573, 0.4078, 0.8203], ["O", 0.7065, 0.5087, 0.739], ["O", 0.689, 0.016, 0.9162], ["O", 0.8245, 0.7706, 0.8583], ["O", 0.9775, 0.4822, 0.6322], ["O", 0.8593, 0.0615, 0.8608], ["Sc", 0.275, 0.1729, 0.7112], ["O", 0.579, 0.7534, 0.8492], ["Sc", 0.8694, 0.6326, 0.8803], ["Sc", 0.0486, 0.6829, 0.7991], ["Si", 0.84, 0.1312, 0.9313], ["O", 0.5908, 0.7152, 0.9056], ["O", 0.0573, 0.8886, 0.8026], ["O", 0.8165, 0.6651, 0.6303], ["Sc", 0.8058, 0.9099, 0.8922], ["O", 0.8909, 0.4722, 0.7866], ["O", 0.4321, 0.3305, 0.7374], ["O", 0.6443, 0.252, 0.7464], ["Si", 0.8385, 0.9984, 0.6459], ["Si", 0.9299, 0.9272, 0.7935], ["O", 0.8318, 0.6656, 0.9652], ["O", 0.4233, 0.1204, 0.6989], ["O", 0.3311, 0.1676, 0.9624], ["Si", 0.2, 0.6334, 0.8938], ["O", 0.3753, 0.7311, 0.8889], ["Sc", 0.1065, 0.7617, 0.7039], ["Sc", 0.008, 0.8354, 0.9457], ["O", 0.691, 0.2525, 0.6764], ["O", 0.5177, 0.5196, 0.6304], ["Sc", 0.157, 0.1651, 0.9357], ["Si", 0.2138, 0.3884, 0.8747], ["Sc", 0.6138, 0.1249, 0.7103], ["Si", 0.2364, 0.9402, 0.8932], ["Si", 0.9591, 0.1754, 0.8374], ["O", 0.1386, 0.7483, 0.8919], ["Si", 0.5796, 0.3573, 0.7535], ["Si", 0.3122, 0.8168, 0.6462], ["Sc", 0.2023, 0.1018, 0.8319], ["O", 0.5645, 0.9222, 0.7097], ["Si", 0.4956, 0.7548, 0.7176], ["O", 0.1773, 0.8234, 0.6305], ["Sc", 0.6732, 0.5978, 0.9334], ["O", 0.3603, 0.689, 0.9643], ["O", 0.6514, 0.5053, 0.6768], ["O", 0.0887, 0.1996, 0.7221], ["O", 0.9189, 0.9517, 0.7601], ["O", 0.868, 0.7692, 0.9117], ["O", 0.1497, 0.9897, 0.9151], ["O", 0.2112, 0.9798, 0.8606], ["O", 0.991, 0.4822, 0.9664], ["O", 0.6455, 0.3061, 0.9632], ["O", 0.9442, 0.5571, 0.698], ["Sc", 0.2957, 0.4666, 0.6632], ["O", 0.1279, 0.4535, 0.7451], ["O", 0.6614, 0.3813, 0.6303], ["O", 0.7692, 0.8058, 0.8052], ["O", 0.141, 0.4945, 0.8718], ["O", 0.8465, 0.9949, 0.6803], ["O", 0.666, 0.8273, 0.964], ["O", 0.0214, 0.0061, 0.9665], ["O", 0.3967, 0.007, 0.9059], ["O", 0.8849, 0.2859, 0.719], ["O", 0.1665, 0.5576, 0.9248], ["O", 0.2731, 0.794, 0.6798], ["O", 0.1084, 0.406, 0.6865], ["O", 0.7076, 0.4943, 0.9011], ["Sc", 0.9321, 0.9806, 0.7179], ["Si", 0.6969, 0.7151, 0.8345], ["O", 0.6925, 0.86, 0.6313], ["O", 0.1626, 0.8221, 0.9648], ["O", 0.3233, 0.6751, 0.6325], ["O", 0.8276, 0.1467, 0.9658], ["O", 0.6155, 0.7174, 0.7304], ["Si", 0.6702, 0.5327, 0.6431], ["Sc", 0.4888, 0.1449, 0.9411], ["Sc", 0.5171, 0.8336, 0.9399], ["O", 0.3855, 0.5019, 0.8689], ["O", 0.5147, 0.5017, 0.9626], ["O", 0.1824, 0.3475, 0.6309], ["O", 0.9949, 0.0853, 0.8118], ["O", 0.6876, 0.3321, 0.8297], ["Sc", 0.5459, 0.526, 0.7112], ["O", 0.9132, 0.2907, 0.8255], ["O", 0.1346, 0.2655, 0.8485], ["O", 0.0874, 0.6767, 0.7466], ["Si", 0.4822, 0.6704, 0.8777], ["Si", 0.2061, 0.6236, 0.7562], ["Si", 0.0587, 0.4186, 0.9438], ["O", 0.4291, 0.624, 0.6927], ["O", 0.9431, 0.0677, 0.9203], ["O", 0.4603, 0.9606, 0.6335], ["O", 0.362, 0.3353, 0.6827]]}, "definitions": "The barrier for holes is the channel's valence edge less the insulator's, and that for electrons is the insulator's conduction edge less the channel's. By our own rule, the glass's valence edge passes over one filled level for every 20 anions, which in oxides usually puts it 0.2 to 0.7 eV under the highest, and with nitrogen can put it further. Its conduction edge passes over up to as many empty levels that are spread over fewer than ten atoms.", "run_times": ["r²SCAN and HSE06 on the channel's crystal (8 atoms): 8 s on 16 vCPUs (Intel Xeon).", "melt, quench and vibrations of the glass with PET-MAD, 6 runs (110 atoms): 1,724 to 2,504 s each on 4 vCPUs (AMD EPYC).", "r²SCAN relaxation of the glass in the DFT code, 6 runs (110 atoms): 144 to 370 s each on 16 vCPUs (AMD EPYC, Intel Xeon).", "levels of the glass in the DFT code, once with HSE06 and twice with dielectric-dependent PBE0, 6 runs (110 atoms): 204 to 1,012 s each on 16 vCPUs (AMD EPYC).", "melt and quench of the insulator on the channel with PET-MAD, 10 runs (279 atoms): 654 to 3,065 s each on 16 vCPUs (AMD EPYC, Intel Xeon).", "r²SCAN relaxation of the stack in the DFT code, 10 runs (375 atoms): 153 to 298 s each on 16 vCPUs (AMD EPYC, Intel Xeon)."]}